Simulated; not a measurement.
{"formula": "Eu2BiFeO7", "space_group": "Imma", "property": "plasma frequency and Fermi velocity", "method": {"name": "r²SCAN+U (U = 2.5 eV on Fe)", "program": "The DFT code and BoltzTraP2 26.3.1", "known_error": "In our tests on 28 metals, its plasma frequencies missed the measured ones by 13% in the median and were mostly too high, most of all in the magnets Fe and FeSn, at 1.7 and 2.6 times the measured."}, "notes": ["BoltzTraP2 interpolated the bands from 2197 irreducible k-points. The sums over the Fermi surface are at 300 K, without spin–orbit coupling. The plasma frequency is Drude's, unscreened. All electrons are taken to have one mean free path λ, which isn't calculated. Correlations that make electrons heavier are left out.", "These figures depend on the U, and this method can leave a real Mott insulator metallic.", "These are the figures of the magnetic order that is given, and can change much with that order.", "The remaining notes are on the crystal's structure and ground state.", "r²SCAN can make the volume of a compound of divalent Eu 5% too small. It also binds trivalent Eu too weakly, by about 0.6 eV for each Eu atom beyond its usual error, in our test against measurement.", "r²SCAN+U can choose the wrong magnetic order, or give one to a crystal that really has none."], "caution": "Some of these results are doubtful; see the notes after them.", "structure": {"cell": {"a": 7.367, "b": 7.516, "c": 10.51}, "sites": [["Eu", "4a", 0, 0, 0], ["Eu", "4c", 0.25, 0.25, 0.25], ["Bi", "4b", 0, 0, 0.5], ["Fe", "4d", 0.25, 0.25, 0.75], ["O", "4e", 0, 0.25, 0.1237], ["O", "4e", 0, 0.25, 0.4076], ["O", "4e", 0, 0.25, 0.8233], ["O", "16j", 0.2133, 0.0449, 0.6263]], "relaxed_in": "r²SCAN+U (U = 2.5 eV on Fe)", "starting_structure": "a guess, made by putting other elements into another crystal's structure, and relaxing or resizing it with learned potentials"}, "values": {"plasma_frequency_eV": 0.86, "rms_fermi_velocity_1e5_m_per_s": 1.01, "resistivity_times_mean_free_path_1e-16_ohm_m2": 89.5, "lowest_plasma_frequency_eV": 0.49, "highest_plasma_frequency_eV": 1.32, "resistivity_times_mean_free_path_along_best_axis_1e-16_ohm_m2": 52.4, "resistivity_times_mean_free_path_along_worst_axis_1e-16_ohm_m2": 158, "spin_polarisation_of_current_percent": 100}, "ground_state": {"method": "r²SCAN+U", "program": "dft", "energy_above_hull_meV_per_atom": 1, "magnetic_order": "ferromagnetic", "kind_of_order_is_decided_in_this_method": false}, "notes_on_the_results": {"notes": ["The plasma frequency is 1.32 eV along a, 0.51 along c and 0.49 along b, with a root mean square of 0.86.", "The resistivity times λ is 52.4 × 10⁻¹⁶ Ω m² along a, 123 along b and 158 along c, with a harmonic mean of 89.5.", "The mean plasma frequency is 0.86 eV for the majority spin and 0.00 eV for the minority spin, which add in squares. In these sums the two spins have 0.37 and 0.00 states per eV and atom. With one relaxation time, the current's spin polarisation is 100%, in favour of the majority spin.", "r²SCAN+U puts europium's filled 4f states too high, so the real crystal may be a semiconductor, with no Fermi surface.", "The remaining notes are on the crystal's structure and ground state.", "Its Eu has a moment of about 6 μB, which marks it as trivalent, or nearly so. The real trivalent ion has no moment in its ground state, since its orbital moment, which is left out here, cancels its spin. r²SCAN+U also puts its one empty majority-spin 4f level at or just above the Fermi level, which closes any real gap or makes it far too narrow.", "The magnetic order is undecided, since the lowest states are too close to rank with confidence.", "r²SCAN puts europium's filled 4f states too high, which often closes a gap, and then makes its magnetic order unreliable. In that functional the crystal's electrons nearly fill whole bands, so the real one may well be a semiconductor."]}, "run_times": {"this_property": ["r²SCAN+U single point with band energies, 21 runs (22 atoms, 300 k-points, spin-polarised): from 47 s (bands at 160 k-points) to 3.3 min (bands at 314 k-points) on 16 vCPUs, summing to 43 min.", "BoltzTraP2, band interpolation and Boltzmann transport, 5 runs (22 atoms): from 2 s (5 bands, 54 irreducible k-points) to 26 s (5 bands, 2,197 irreducible k-points) on 4 vCPUs (AMD EPYC), summing to 41 s.", "Together these used 12 vCPU-hours."]}}